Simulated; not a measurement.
{"material": "amorphous SiO₂/largely crystalline HfO₂ with an oxide layer of 75% Al and 25% Gd", "family": "dipole layers between amorphous silica and largely crystalline hafnia", "design": {"dopant": "Al", "codopant": "Gd", "share": 25}, "added_cations_1e14_per_cm2": {"Al": 5.44, "Gd": 1.81}, "method": "Learned potentials made this structure. NEP89 quenched the two films, and PET-MAD relaxed them, and then, with every mass set to 25 u, melted the middle of the stack at 5000 K, held it at 3200 K for 4.5 ps, cooled it to 1400 K in 9 ps and then to 100 K, and relaxed it. r²SCAN in VASP at 420 eV (PAW, Γ point, dipole correction) then relaxed it for up to 12 steps, towards 0.12 eV/Å. Atoms tagged 0 stayed where the potentials put them, and those tagged 2 moved as one body. A threshold shift is the vacuum step of a blank, which is the same stack with a layer of HfO₂, less this stack's. The learned potential is poor for open 4f shells, so it melted Y in place of Gd, and only the DFT relaxation tells the two apart. There Gd is trivalent, with its 4f electrons held in the core, so their levels are left out of the gap. Our DFT code has no PAW file of Eu, Gd or Yb with 4f in the core, so VASP calculated these cells. The undoped ones are our DFT code's.", "check_against_measurements": "This method missed its check: for six elements, differences between mean shifts were 0.32 V off, where 0.25 was allowed and predicting no change gives 0.44. That supports a large change's direction, and not its size. The other quantities are unchecked. Measured with Al alone, in other stacks: +40 mV for each 10¹⁴/cm² (Suarez-Segovia et al., IEEE Electron Device Letters), and +0.12 V for 0.56 nm of its oxide (Zheng et al., IEEE Transactions on Electron Devices, 2022). Measured with Gd alone, in other stacks: about −0.35 V from a cap of unknown dose, though +0.11 V without the gate's silicon overlayer (Caraveo-Frescas et al., Applied Physics Letters, 2012).", "limits": "There is no silicon channel, gate metal or fixed charge, and the layer was put at the interface by hand. The potentials have no explicit long-range electrostatics. PET-MAD's energies favour large dipoles more than r²SCAN's do, so it probably exaggerates differences between layers. The slab's free faces can set its gap. The melt's height is fixed by an assumed volume for each oxide, which the added thickness mostly repeats.", "note": "This is one small glass. Its step scatters from glass to glass by 0.6 to 1.2 V, depending on the layer, so only the mean of many is a prediction. A state's shares are of its weight inside VASP's PAW spheres, and another division would give other shares.", "zero_of_the_shifts": "The blank only adds HfO₂ to HfO₂, which should shift nothing, yet its vacuum step lies 0.26 ± 0.05 V from that of the stack with no layer, for an unknown cause. So the zero of these shifts is unsure by about that much, and those from the blank were mostly more negative than the measured ones. This layer's mean shift is negative from the blank and positive from the stack with no layer, so the calculation doesn't show which way it moves a threshold.", "threshold_shift_of_all_cells_V": {"mean": -0.094, "standard_error": 0.076, "cells": 127, "mean_from_the_stack_with_no_layer": 0.171}, "r2SCAN": {"vacuum_step_hafnia_less_silica_eV": -2.814, "slab_gap_eV": 3.498, "highest_filled_state_shares": {"O": 0.9, "Si": 0.01, "Hf": 0.0, "Al": 0.01, "Gd": 0.09}, "lowest_empty_state_shares": {"O": 0.15, "Si": 0.0, "Hf": 0.85, "Al": 0.0, "Gd": 0.0}, "threshold_shift_V": 1.724, "largest_force_left_eV_per_angstrom": 0.131, "dopants": {"Al": {"effective_coordination_number": 4.21, "oxygen_bond_angstrom": 1.798, "share_of_its_oxygens_on_Si": 0.42, "share_of_its_oxygens_on_Hf": 0.42}, "Gd": {"effective_coordination_number": 5.62, "oxygen_bond_angstrom": 2.297, "share_of_its_oxygens_on_Si": 0.6, "share_of_its_oxygens_on_Hf": 0.3}}, "Si_O_Si_bridges": 43, "oxygens_on_one_Si": 11, "O_O_bonds": 0}, "structure_from_the_learned_potentials": {"cell_angstrom": [10.5, 10.5, 29.0], "elements": "O O O Si O O Si Si O O O O O O Si O O Si Si O O O Si O O Si Si Si Si O O O Si Si O O O O O O O O O Si O Si O O O O O O Si Si Si O Si O Si O Si O O Si O Si Si O O O O O O O Hf Hf O O O Hf O O O Hf O Hf Hf O O O O Hf O Hf O O Hf O Hf O Hf O O Hf O Hf O O O O O O Hf O O O O Hf Hf Hf O O O O O Hf O Hf O O O Hf Hf Hf O O Hf O Hf O O O O O O Al O O Al O Al Al O O Al Gd O O O Gd O O Al O", "tags": "01010100010011000111100111110000001010000111001100110011100000001111001121211112211112222111111121111222212212222111221122211112121121122122112111111111111111111111", "positions_angstrom": [[1.491, 1.993, 8.973], [2.353, 3.88, 10.7], [9.067, 2.102, 5.467], [4.009, 10.014, 15.863], [9.126, 8.83, 7.624], [0.613, 4.045, 12.572], [10.117, 4.784, 8.348], [3.852, 3.66, 6.636], [1.049, 8.034, 7.691], [4.943, 8.517, 10.441], [8.272, 7.332, 5.624], [5.706, 0.946, 8.194], [7.508, 2.326, 9.73], [0.316, 10.083, 9.263], [5.2, 6.271, 7.25], [8.322, 10.027, 5.429], [3.523, 3.583, 8.196], [0.722, 0.976, 9.971], [2.257, 4.069, 12.439], [2.688, 5.712, 12.323], [8.773, 8.595, 11.789], [2.605, 4.09, 5.723], [10.39, 8.672, 8.627], [1.685, 0.66, 11.241], [9.34, 6.062, 12.07], [8.861, 2.964, 10.411], [7.94, 9.986, 11.598], [9.607, 4.566, 12.666], [1.323, 4.971, 6.098], [8.034, 4.657, 5.821], [4.728, 7.453, 6.244], [4.507, 6.543, 8.698], [7.152, 0.854, 8.945], [3.943, 8.838, 6.54], [2.569, 7.458, 10.179], [4.949, 4.838, 6.546], [9.681, 4.342, 9.853], [9.481, 3.463, 7.644], [6.614, 1.457, 5.748], [8.233, 0.871, 7.726], [0.058, 4.29, 5.358], [7.552, 10.214, 10.012], [4.085, 0.099, 12.273], [3.929, 7.9, 9.382], [1.112, 4.947, 7.726], [1.286, 8.006, 6.079], [9.896, 1.738, 10.433], [3.799, 1.806, 10.183], [4.82, 10.1, 6.114], [6.773, 6.34, 7.511], [8.576, 3.532, 11.933], [10.062, 7.584, 9.81], [9.26, 3.594, 6.027], [5.319, 1.043, 6.603], [2.795, 2.9, 9.482], [3.97, 6.064, 15.255], [3.2, 1.192, 11.572], [9.29, 6.03, 7.709], [9.034, 8.709, 6.0], [0.013, 8.662, 5.35], [8.076, 6.075, 6.628], [2.578, 8.879, 5.69], [1.52, 6.485, 5.601], [8.101, 0.973, 6.103], [6.513, 9.833, 12.355], [2.312, 7.176, 11.741], [9.859, 7.466, 11.422], [4.917, 0.41, 14.905], [3.565, 8.89, 8.119], [4.25, 2.17, 6.207], [3.334, 8.084, 12.648], [8.564, 0.615, 12.548], [6.752, 5.454, 22.943], [0.234, 1.938, 20.916], [4.04, 5.691, 23.043], [4.193, 9.366, 19.285], [3.034, 3.468, 16.605], [8.223, 1.364, 20.721], [10.467, 7.21, 19.682], [4.157, 1.788, 23.082], [8.064, 0.339, 23.085], [2.618, 4.108, 14.164], [7.23, 4.413, 19.715], [9.404, 8.909, 19.513], [8.431, 10.216, 18.362], [6.822, 7.381, 22.257], [1.258, 3.647, 21.474], [5.119, 7.404, 23.476], [10.338, 3.571, 23.062], [5.848, 0.11, 19.509], [6.405, 2.694, 14.546], [3.421, 2.573, 18.352], [2.909, 0.699, 18.891], [8.341, 8.373, 16.735], [8.708, 7.144, 15.144], [5.263, 2.114, 17.314], [9.415, 9.162, 22.878], [2.26, 6.557, 20.0], [3.822, 5.474, 19.338], [7.684, 4.479, 16.472], [9.509, 1.786, 19.015], [7.881, 8.139, 23.65], [8.167, 6.264, 21.112], [9.03, 5.191, 22.637], [5.547, 2.038, 21.65], [1.352, 10.364, 17.674], [2.571, 2.198, 22.001], [4.75, 5.478, 21.228], [8.088, 7.602, 18.556], [2.186, 5.104, 22.48], [2.835, 0.08, 23.242], [8.339, 9.095, 21.168], [6.242, 3.96, 21.495], [5.257, 5.389, 17.693], [3.115, 9.527, 20.957], [2.35, 3.827, 19.622], [10.114, 6.851, 23.123], [4.03, 9.018, 22.712], [4.659, 7.171, 16.926], [6.63, 0.523, 17.674], [4.488, 3.738, 23.557], [5.348, 0.099, 23.203], [7.875, 3.378, 22.541], [6.459, 7.533, 16.155], [10.45, 8.727, 17.321], [9.052, 5.547, 19.346], [4.843, 3.554, 19.427], [9.242, 1.883, 22.419], [0.288, 1.489, 17.532], [0.062, 0.433, 23.03], [4.702, 7.459, 18.993], [6.477, 3.786, 17.91], [6.684, 0.198, 21.577], [1.169, 7.006, 17.95], [2.834, 5.964, 17.517], [2.733, 7.431, 22.938], [1.544, 0.302, 21.509], [3.69, 8.489, 15.415], [1.15, 6.909, 21.731], [5.655, 8.852, 21.309], [0.416, 10.3, 19.627], [10.387, 5.176, 21.082], [0.692, 8.878, 21.846], [2.488, 8.635, 18.092], [9.819, 5.987, 17.493], [6.913, 7.006, 14.462], [6.626, 5.428, 13.956], [3.099, 2.478, 12.636], [4.938, 9.048, 12.104], [7.506, 10.093, 16.004], [2.535, 5.029, 15.714], [7.382, 4.145, 14.754], [7.744, 2.14, 18.022], [0.815, 7.659, 12.11], [4.042, 7.334, 14.06], [7.038, 0.66, 14.06], [9.188, 4.527, 14.306], [2.663, 0.363, 16.16], [9.722, 3.713, 19.088], [4.088, 2.539, 14.766], [5.636, 7.872, 13.547], [4.888, 9.673, 17.258], [9.716, 5.688, 15.694], [0.992, 5.936, 15.763]]}, "structure_after_r2SCAN": {"cell_angstrom": [10.5, 10.5, 29.0], "elements": "O O O Si O O Si Si O O O O O O Si O O Si Si O O O Si O O Si Si Si Si O O O Si Si O O O O O O O O O Si O Si O O O O O O Si Si Si O Si O Si O Si O O Si O Si Si O O O O O O O Hf Hf O O O Hf O O O Hf O Hf Hf O O O O Hf O Hf O O Hf O Hf O Hf O O Hf O Hf O O O O O O Hf O O O O Hf Hf Hf O O O O O Hf O Hf O O O Hf Hf Hf O O Hf O Hf O O O O O O Al O O Al O Al Al O O Al Gd O O O Gd O O Al O", "tags": "01010100010011000111100111110000001010000111001100110011100000001111001121211112211112222111111121111222212212222111221122211112121121122122112111111111111111111111", "positions_angstrom": [[1.491, 1.993, 8.973], [2.258, 4.013, 10.678], [9.067, 2.102, 5.467], [3.35, 10.039, 15.618], [9.126, 8.83, 7.624], [0.413, 4.355, 12.421], [10.117, 4.784, 8.348], [3.852, 3.66, 6.636], [1.049, 8.034, 7.691], [4.78, 8.528, 10.425], [8.272, 7.332, 5.624], [5.706, 0.946, 8.194], [7.531, 2.299, 9.727], [0.33, 10.065, 9.306], [5.2, 6.271, 7.25], [8.322, 10.027, 5.429], [3.523, 3.583, 8.196], [0.744, 0.966, 9.992], [2.061, 4.209, 12.39], [2.701, 5.917, 12.366], [8.871, 8.789, 11.765], [2.605, 4.09, 5.723], [10.39, 8.672, 8.627], [1.776, 0.636, 11.225], [8.974, 6.158, 11.985], [8.867, 2.946, 10.419], [7.795, 9.972, 11.575], [9.356, 4.693, 12.604], [1.323, 4.971, 6.098], [8.034, 4.657, 5.821], [4.728, 7.453, 6.244], [4.507, 6.543, 8.698], [7.152, 0.854, 8.945], [3.943, 8.838, 6.54], [2.43, 7.4, 10.028], [4.949, 4.838, 6.546], [9.683, 4.322, 9.851], [9.481, 3.463, 7.644], [6.614, 1.457, 5.748], [8.233, 0.871, 7.726], [0.058, 4.29, 5.358], [7.421, 10.17, 9.992], [4.29, 0.306, 12.262], [3.849, 7.868, 9.336], [1.112, 4.947, 7.726], [1.286, 8.006, 6.079], [9.943, 1.741, 10.522], [3.799, 1.976, 10.24], [4.82, 10.1, 6.114], [6.773, 6.34, 7.511], [8.457, 3.545, 11.895], [9.959, 7.577, 9.763], [9.26, 3.594, 6.027], [5.319, 1.043, 6.603], [2.747, 2.983, 9.48], [3.581, 6.087, 15.116], [3.22, 1.31, 11.6], [9.29, 6.03, 7.709], [9.034, 8.709, 6.0], [0.013, 8.662, 5.35], [8.076, 6.075, 6.628], [2.578, 8.879, 5.69], [1.52, 6.485, 5.601], [8.101, 0.973, 6.103], [6.46, 9.473, 12.35], [2.14, 7.283, 11.588], [9.678, 7.48, 11.352], [4.359, 0.568, 14.918], [3.565, 8.89, 8.119], [4.25, 2.17, 6.207], [2.994, 8.358, 12.458], [8.142, 0.782, 12.425], [6.027, 5.647, 22.613], [-0.483, 2.139, 20.606], [3.315, 5.884, 22.713], [3.54, 9.504, 19.039], [2.361, 3.681, 16.542], [7.511, 1.536, 20.401], [9.791, 7.403, 19.452], [3.431, 1.981, 22.752], [7.339, 0.532, 22.755], [2.214, 4.235, 14.084], [6.607, 4.549, 19.473], [8.704, 9.066, 19.2], [7.574, 10.2, 18.029], [6.096, 7.574, 21.926], [0.533, 3.84, 21.144], [4.393, 7.597, 23.146], [9.612, 3.764, 22.732], [5.13, 0.323, 19.176], [6.012, 2.837, 14.579], [2.775, 2.735, 18.219], [2.148, 0.904, 18.667], [7.737, 8.598, 16.433], [8.259, 7.332, 14.906], [4.547, 2.305, 17.101], [8.689, 9.354, 22.548], [1.583, 6.735, 19.692], [3.174, 5.647, 19.032], [7.13, 4.678, 16.433], [8.81, 1.974, 18.706], [7.155, 8.332, 23.319], [7.442, 6.457, 20.782], [8.305, 5.384, 22.307], [4.822, 2.23, 21.319], [0.658, 10.543, 17.399], [1.845, 2.39, 21.671], [4.025, 5.671, 20.898], [7.545, 7.63, 18.198], [1.461, 5.296, 22.15], [2.11, 0.273, 22.912], [7.614, 9.287, 20.838], [5.517, 4.152, 21.165], [4.662, 5.523, 17.503], [2.388, 9.711, 20.654], [1.688, 4.034, 19.375], [9.388, 7.044, 22.792], [3.304, 9.21, 22.382], [4.184, 7.307, 16.668], [5.899, 0.659, 17.269], [3.762, 3.931, 23.227], [4.623, 0.291, 22.873], [7.15, 3.571, 22.211], [5.974, 7.647, 15.899], [9.803, 8.908, 17.11], [8.393, 5.738, 18.993], [4.211, 3.738, 19.243], [8.516, 2.076, 22.089], [-0.496, 1.586, 17.189], [-0.663, 0.626, 22.7], [4.045, 7.61, 18.734], [5.854, 3.912, 17.712], [5.959, 0.391, 21.247], [0.608, 7.234, 17.789], [2.253, 6.212, 17.253], [2.008, 7.624, 22.608], [0.818, 0.494, 21.179], [3.169, 8.504, 15.13], [0.424, 7.101, 21.401], [4.929, 9.045, 20.979], [-0.365, 10.517, 19.336], [9.659, 5.351, 20.755], [-0.034, 9.07, 21.515], [1.806, 8.878, 17.94], [9.448, 6.082, 17.234], [6.498, 7.053, 14.238], [6.34, 5.449, 13.777], [2.935, 2.586, 12.636], [4.756, 9.019, 12.066], [6.884, 10.266, 15.647], [2.026, 5.239, 15.58], [7.056, 4.252, 14.716], [7.042, 2.213, 17.729], [0.631, 7.498, 12.041], [3.525, 7.214, 13.765], [6.391, 0.825, 13.695], [8.888, 4.66, 14.245], [1.977, 0.342, 15.893], [9.048, 3.868, 18.761], [3.7, 2.765, 14.848], [5.146, 7.766, 13.372], [4.219, 9.691, 17.029], [9.385, 5.987, 15.428], [0.599, 6.268, 15.376]]}, "run_times": ["melt and quench of 2 cells with the learned potential PET-MAD, 64 runs (164 atoms): 2,095 to 5,584 s each on 4 vCPUs (AMD EPYC, Intel Xeon).", "r²SCAN relaxation in VASP, 128 runs (164 atoms): 663 to 18,390 s each on 16 vCPUs (AMD EPYC, Intel Xeon).", "HSE06 single point in VASP, 4 runs (164 atoms): 1,049 to 1,639 s each on 16 vCPUs (AMD EPYC, Intel Xeon)."]}